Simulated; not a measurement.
{"formula": "Nd(HF)(BF4)2F", "space_group": "P2_1/m", "property": "infrared spectrum", "method": {"name": "r²SCAN, from the harmonic vibrations at Γ and the Born charges", "program": "our DFT code", "known_error": "In our tests of r²SCAN on 200 measured infrared and Raman lines of 41 crystals, half of the frequencies were within 1.6% and nine in ten within 7%, soft ones worst, but no intensity was compared with a measurement; none of those tests used our PAW files with 4f in the core."}, "notes": ["By symmetry, the optical modes are 24Ag + 15Bg, seen in Raman spectra alone; and 17Au + 25Bu, seen in infrared spectra alone.", "Only a few kinds of bond are examined in naming a mode's motion, so it may also stretch others.", "The lines are at their harmonic, transverse frequencies. Stability away from Γ wasn't calculated. Intensities are areas, averaged over directions and for a mole of the formula as it's written. A relative one has the largest as 100, and is null where symmetry forbids the line. Brackets give the direction of the field that is absorbed. Only the main shares of the kinetic energy are given.", "The remaining notes are on the crystal's structure and ground state.", "Nd is calculated as trivalent, with its 4f electrons held in the core, so their moment and levels are left out. Its PAW file is pslibrary's, regenerated with an added f projector that was set by agreement with VASP.", "The gap in r²SCAN is usually too narrow, but the 4f levels that are left out, above all Pr's and Tb's, can really lie inside a wide gap, and make the real one narrower still."], "caution": "Some of these results are doubtful; see the notes after them.", "structure": {"cell": {"a": 7.143, "b": 5.878, "c": 8.719, "beta": 112.97}, "sites": [["Nd", "2e", 0.2345, 0.25, 0.1574], ["B", "2e", 0.4219, 0.25, 0.8108], ["B", "2e", 0.739, 0.25, 0.5495], ["H", "2e", 0.9447, 0.25, 0.3616], ["F", "2a", 0, 0, 0], ["F", "2e", 0.2796, 0.25, 0.8868], ["F", "2e", 0.3298, 0.25, 0.6421], ["F", "2e", 0.5735, 0.25, 0.396], ["F", "2e", 0.9506, 0.25, 0.2532], ["F", "2e", 0.9196, 0.25, 0.524], ["F", "4f", 0.2683, 0.556, 0.3593], ["F", "4f", 0.4516, 0.5557, 0.1317]], "relaxed_in": "r²SCAN", "starting_structure": "a calculated one from the Materials Project"}, "values": {"infrared_active_lines": 42, "strongest_line_cm-1": 3285, "its_intensity_km_per_mol": 2324, "total_intensity_km_per_mol": 8606, "highest_polar_longitudinal_frequency_cm-1": 3339, "lines": [{"frequency_cm-1": 34, "symmetry": "Au (∥ b)", "relative_intensity": 0, "raman_active": false, "kinetic_energy": "F 100%", "motion": "turns BF₄ groups"}, {"frequency_cm-1": 43, "symmetry": "Bg", "relative_intensity": null, "raman_active": true, "kinetic_energy": "F 98%", "motion": "turns BF₄ groups"}, {"frequency_cm-1": 64, "symmetry": "Ag", "relative_intensity": null, "raman_active": true, "kinetic_energy": "F 96%", "motion": "turns BF₄ groups"}, {"frequency_cm-1": 69, "symmetry": "Au (∥ b)", "relative_intensity": 0, "raman_active": false, "kinetic_energy": "F 99%"}, {"frequency_cm-1": 72, "symmetry": "Bg", "relative_intensity": null, "raman_active": true, "kinetic_energy": "F 95%", "motion": "turns BF₄ groups"}, {"frequency_cm-1": 83, "symmetry": "Bg", "relative_intensity": null, "raman_active": true, "kinetic_energy": "F 98%", "motion": "turns BF₄ groups"}, {"frequency_cm-1": 84, "symmetry": "Au (∥ b)", "relative_intensity": 0, "raman_active": false, "kinetic_energy": "F 96%", "motion": "turns BF₄ groups"}, {"frequency_cm-1": 91, "symmetry": "Ag", "relative_intensity": null, "raman_active": true, "kinetic_energy": "F 64%, Nd 28%", "motion": "shifts BF₄ groups"}, {"frequency_cm-1": 92, "symmetry": "Bu (⊥ b)", "relative_intensity": 0, "raman_active": false, "kinetic_energy": "F 90%", "motion": "shifts BF₄ groups"}, {"frequency_cm-1": 96, "symmetry": "Au (∥ b)", "relative_intensity": 0, "raman_active": false, "kinetic_energy": "F 93%"}, {"frequency_cm-1": 111, "symmetry": "Bg", "relative_intensity": null, "raman_active": true, "kinetic_energy": "F 85%"}, {"frequency_cm-1": 112, "symmetry": "Ag", "relative_intensity": null, "raman_active": true, "kinetic_energy": "F 73%, Nd 24%"}, {"frequency_cm-1": 116, "symmetry": "Au (∥ b)", "relative_intensity": 0, "raman_active": false, "kinetic_energy": "F 90%"}, {"frequency_cm-1": 119, "symmetry": "Bu (⊥ b)", "relative_intensity": 2, "raman_active": false, "kinetic_energy": "F 65%, Nd 30%"}, {"frequency_cm-1": 127, "symmetry": "Bg", "relative_intensity": null, "raman_active": true, "kinetic_energy": "F 96%"}, {"frequency_cm-1": 131, "symmetry": "Bu (⊥ b)", "relative_intensity": 2, "raman_active": false, "kinetic_energy": "F 82%"}, {"frequency_cm-1": 140, "symmetry": "Ag", "relative_intensity": null, "raman_active": true, "kinetic_energy": "F 72%, Nd 21%", "motion": "shifts BF₄ groups"}, {"frequency_cm-1": 143, "symmetry": "Au (∥ b)", "relative_intensity": 3, "raman_active": false, "kinetic_energy": "F 79%, Nd 20%"}, {"frequency_cm-1": 144, "symmetry": "Ag", "relative_intensity": null, "raman_active": true, "kinetic_energy": "F 83%", "motion": "shifts BF₄ groups"}, {"frequency_cm-1": 144, "symmetry": "Bu (⊥ b)", "relative_intensity": 1, "raman_active": false, "kinetic_energy": "F 81%, Nd 15%"}, {"frequency_cm-1": 148, "symmetry": "Bu (⊥ b)", "relative_intensity": 1, "raman_active": false, "kinetic_energy": "F 89%"}, {"frequency_cm-1": 155, "symmetry": "Bg", "relative_intensity": null, "raman_active": true, "kinetic_energy": "F 76%, Nd 20%"}, {"frequency_cm-1": 157, "symmetry": "Au (∥ b)", "relative_intensity": 1, "raman_active": false, "kinetic_energy": "F 89%"}, {"frequency_cm-1": 160, "symmetry": "Ag", "relative_intensity": null, "raman_active": true, "kinetic_energy": "F 79%", "motion": "shifts BF₄ groups"}, {"frequency_cm-1": 165, "symmetry": "Bg", "relative_intensity": null, "raman_active": true, "kinetic_energy": "F 82%, Nd 16%", "motion": "turns BF₄ groups"}, {"frequency_cm-1": 169, "symmetry": "Bu (⊥ b)", "relative_intensity": 5, "raman_active": false, "kinetic_energy": "F 71%, Nd 25%"}, {"frequency_cm-1": 172, "symmetry": "Au (∥ b)", "relative_intensity": 2, "raman_active": false, "kinetic_energy": "F 85%", "motion": "turns BF₄ groups"}, {"frequency_cm-1": 175, "symmetry": "Ag", "relative_intensity": null, "raman_active": true, "kinetic_energy": "F 92%"}, {"frequency_cm-1": 181, "symmetry": "Bu (⊥ b)", "relative_intensity": 4, "raman_active": false, "kinetic_energy": "F 83%"}, {"frequency_cm-1": 184, "symmetry": "Ag", "relative_intensity": null, "raman_active": true, "kinetic_energy": "F 66%, Nd 28%"}, {"frequency_cm-1": 184, "symmetry": "Au (∥ b)", "relative_intensity": 0, "raman_active": false, "kinetic_energy": "F 98%"}, {"frequency_cm-1": 191, "symmetry": "Bu (⊥ b)", "relative_intensity": 0, "raman_active": false, "kinetic_energy": "F 95%"}, {"frequency_cm-1": 192, "symmetry": "Bg", "relative_intensity": null, "raman_active": true, "kinetic_energy": "Nd 50%, F 48%"}, {"frequency_cm-1": 200, "symmetry": "Ag", "relative_intensity": null, "raman_active": true, "kinetic_energy": "Nd 68%, F 30%"}, {"frequency_cm-1": 201, "symmetry": "Bu (⊥ b)", "relative_intensity": 1, "raman_active": false, "kinetic_energy": "F 96%"}, {"frequency_cm-1": 315, "symmetry": "Bu (⊥ b)", "relative_intensity": 0, "raman_active": false, "kinetic_energy": "F 95%", "motion": "stretches Nd–F"}, {"frequency_cm-1": 316, "symmetry": "Ag", "relative_intensity": null, "raman_active": true, "kinetic_energy": "F 93%", "motion": "shifts HF groups"}, {"frequency_cm-1": 335, "symmetry": "Au (∥ b)", "relative_intensity": 0, "raman_active": false, "kinetic_energy": "F 100%", "motion": "bends BF₄ groups"}, {"frequency_cm-1": 348, "symmetry": "Bg", "relative_intensity": null, "raman_active": true, "kinetic_energy": "F 99%", "motion": "bends BF₄ groups"}, {"frequency_cm-1": 349, "symmetry": "Bu (⊥ b)", "relative_intensity": 0, "raman_active": false, "kinetic_energy": "F 100%", "motion": "bends BF₄ groups"}, {"frequency_cm-1": 351, "symmetry": "Ag", "relative_intensity": null, "raman_active": true, "kinetic_energy": "F 99%", "motion": "bends BF₄ groups"}, {"frequency_cm-1": 353, "symmetry": "Au (∥ b)", "relative_intensity": 0, "raman_active": false, "kinetic_energy": "F 100%", "motion": "bends BF₄ groups"}, {"frequency_cm-1": 376, "symmetry": "Bu (⊥ b)", "relative_intensity": 0, "raman_active": false, "kinetic_energy": "F 96%", "motion": "bends BF₄ groups"}, {"frequency_cm-1": 377, "symmetry": "Ag", "relative_intensity": null, "raman_active": true, "kinetic_energy": "F 97%", "motion": "bends BF₄ groups"}, {"frequency_cm-1": 379, "symmetry": "Bg", "relative_intensity": null, "raman_active": true, "kinetic_energy": "F 100%", "motion": "bends BF₄ groups"}, {"frequency_cm-1": 422, "symmetry": "Au (∥ b)", "relative_intensity": 8, "raman_active": false, "kinetic_energy": "F 96%", "motion": "stretches Nd–F"}, {"frequency_cm-1": 494, "symmetry": "Bu (⊥ b)", "relative_intensity": 11, "raman_active": false, "kinetic_energy": "F 96%", "motion": "stretches Nd–F"}, {"frequency_cm-1": 510, "symmetry": "Bu (⊥ b)", "relative_intensity": 0, "raman_active": false, "kinetic_energy": "F 90%", "motion": "bends BF₄ groups"}, {"frequency_cm-1": 516, "symmetry": "Ag", "relative_intensity": null, "raman_active": true, "kinetic_energy": "F 91%", "motion": "bends BF₄ groups"}, {"frequency_cm-1": 516, "symmetry": "Bu (⊥ b)", "relative_intensity": 0, "raman_active": false, "kinetic_energy": "F 90%", "motion": "bends BF₄ groups"}, {"frequency_cm-1": 518, "symmetry": "Ag", "relative_intensity": null, "raman_active": true, "kinetic_energy": "F 91%", "motion": "bends BF₄ groups"}, {"frequency_cm-1": 524, "symmetry": "Bg", "relative_intensity": null, "raman_active": true, "kinetic_energy": "F 92%", "motion": "bends BF₄ groups"}, {"frequency_cm-1": 524, "symmetry": "Ag", "relative_intensity": null, "raman_active": true, "kinetic_energy": "F 93%", "motion": "bends BF₄ groups"}, {"frequency_cm-1": 530, "symmetry": "Bg", "relative_intensity": null, "raman_active": true, "kinetic_energy": "F 92%", "motion": "bends BF₄ groups"}, {"frequency_cm-1": 531, "symmetry": "Au (∥ b)", "relative_intensity": 0, "raman_active": false, "kinetic_energy": "F 90%", "motion": "bends BF₄ groups"}, {"frequency_cm-1": 535, "symmetry": "Ag", "relative_intensity": null, "raman_active": true, "kinetic_energy": "F 91%", "motion": "bends BF₄ groups"}, {"frequency_cm-1": 537, "symmetry": "Au (∥ b)", "relative_intensity": 0, "raman_active": false, "kinetic_energy": "F 92%", "motion": "bends BF₄ groups"}, {"frequency_cm-1": 538, "symmetry": "Bu (⊥ b)", "relative_intensity": 2, "raman_active": false, "kinetic_energy": "F 92%", "motion": "bends BF₄ groups"}, {"frequency_cm-1": 547, "symmetry": "Bu (⊥ b)", "relative_intensity": 2, "raman_active": false, "kinetic_energy": "F 89%", "motion": "bends BF₄ groups"}, {"frequency_cm-1": 671, "symmetry": "Au (∥ b)", "relative_intensity": 12, "raman_active": false, "kinetic_energy": "H 97%", "motion": "turns HF groups"}, {"frequency_cm-1": 701, "symmetry": "Bg", "relative_intensity": null, "raman_active": true, "kinetic_energy": "H 95%", "motion": "turns HF groups"}, {"frequency_cm-1": 776, "symmetry": "Bu (⊥ b)", "relative_intensity": 2, "raman_active": false, "kinetic_energy": "F 97%", "motion": "stretches B–F symmetrically"}, {"frequency_cm-1": 780, "symmetry": "Ag", "relative_intensity": null, "raman_active": true, "kinetic_energy": "F 98%", "motion": "stretches B–F symmetrically"}, {"frequency_cm-1": 795, "symmetry": "Bu (⊥ b)", "relative_intensity": 2, "raman_active": false, "kinetic_energy": "F 95%", "motion": "stretches B–F symmetrically"}, {"frequency_cm-1": 803, "symmetry": "Ag", "relative_intensity": null, "raman_active": true, "kinetic_energy": "F 91%", "motion": "stretches B–F symmetrically"}, {"frequency_cm-1": 824, "symmetry": "Ag", "relative_intensity": null, "raman_active": true, "kinetic_energy": "H 83%, F 15%", "motion": "turns HF groups"}, {"frequency_cm-1": 845, "symmetry": "Bu (⊥ b)", "relative_intensity": 11, "raman_active": false, "kinetic_energy": "H 87%", "motion": "turns HF groups"}, {"frequency_cm-1": 938, "symmetry": "Au (∥ b)", "relative_intensity": 26, "raman_active": false, "kinetic_energy": "B 83%, F 17%", "motion": "stretches B–F antisymmetrically"}, {"frequency_cm-1": 964, "symmetry": "Ag", "relative_intensity": null, "raman_active": true, "kinetic_energy": "B 82%, F 18%", "motion": "stretches B–F antisymmetrically"}, {"frequency_cm-1": 965, "symmetry": "Bg", "relative_intensity": null, "raman_active": true, "kinetic_energy": "B 83%, F 17%", "motion": "stretches B–F antisymmetrically"}, {"frequency_cm-1": 1006, "symmetry": "Bu (⊥ b)", "relative_intensity": 41, "raman_active": false, "kinetic_energy": "B 81%, F 18%", "motion": "stretches B–F antisymmetrically"}, {"frequency_cm-1": 1010, "symmetry": "Au (∥ b)", "relative_intensity": 42, "raman_active": false, "kinetic_energy": "B 80%, F 19%", "motion": "stretches B–F antisymmetrically"}, {"frequency_cm-1": 1028, "symmetry": "Bg", "relative_intensity": null, "raman_active": true, "kinetic_energy": "B 80%, F 19%", "motion": "stretches B–F antisymmetrically"}, {"frequency_cm-1": 1033, "symmetry": "Ag", "relative_intensity": null, "raman_active": true, "kinetic_energy": "B 79%, F 18%", "motion": "stretches B–F antisymmetrically"}, {"frequency_cm-1": 1046, "symmetry": "Bu (⊥ b)", "relative_intensity": 29, "raman_active": false, "kinetic_energy": "B 79%, F 20%", "motion": "stretches B–F antisymmetrically"}, {"frequency_cm-1": 1092, "symmetry": "Ag", "relative_intensity": null, "raman_active": true, "kinetic_energy": "B 79%, F 20%", "motion": "stretches B–F antisymmetrically"}, {"frequency_cm-1": 1098, "symmetry": "Bu (⊥ b)", "relative_intensity": 36, "raman_active": false, "kinetic_energy": "B 78%, F 21%", "motion": "stretches B–F antisymmetrically"}, {"frequency_cm-1": 1177, "symmetry": "Bu (⊥ b)", "relative_intensity": 21, "raman_active": false, "kinetic_energy": "B 76%, F 24%", "motion": "stretches B–F antisymmetrically"}, {"frequency_cm-1": 1207, "symmetry": "Ag", "relative_intensity": null, "raman_active": true, "kinetic_energy": "B 77%, F 23%", "motion": "stretches B–F antisymmetrically"}, {"frequency_cm-1": 3278, "symmetry": "Ag", "relative_intensity": null, "raman_active": true, "kinetic_energy": "H 94%", "motion": "stretches H–F"}, {"frequency_cm-1": 3285, "symmetry": "Bu (⊥ b)", "relative_intensity": 100, "raman_active": false, "kinetic_energy": "H 95%", "motion": "stretches H–F"}]}, "ground_state": {"method": "r²SCAN", "program": "our DFT code", "energy_above_hull_meV_per_atom": 0, "magnetic_order_without_4f_moments": "none"}, "notes_on_the_results": {"notes": ["The Born charges, as means over directions and each element's atoms, are 3.95 for Nd, 2.54 for B, 0.81 for H and −0.98 for F. A line's dipole needn't follow from the mean Born charges, since their principal values run from 0.43 to 1.55 for H and from −2.56 to −0.46 for F.", "A proton lies in a short hydrogen bond, which harmonic vibrations describe poorly."]}, "run_times": {"this_property": ["Our DFT code, r²SCAN DFPT Γ-point phonons, permittivity and Born charges with their ground state (28 atoms, 30 k-points): 12 min on 16 vCPUs (AMD EPYC)."]}}